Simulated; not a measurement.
{"formula": "CoSn", "space_group": "P6/mmm", "property": "dilute substitutional solute", "of": {"solute": "Al"}, "method": {"name": "r²SCAN supercell, relaxed in a fixed cell and corrected for its strain", "program": "dft", "known_error": "In pure non-magnetic metals, plain r²SCAN missed 22 measured heats of solution by 0.13 eV on average and up to 0.5, 32 changes of volume by 0.6 Å³ and up to 3.8, with transition metals' the worst, and 18 bindings with a vacancy by 0.07 eV and up to 0.2, and all three heats at saturation were 0.3 to 0.7 eV too high; no compound was checked; no magnet was checked in this functional."}, "notes": ["One atom of Al took the place of one of Sn or Co in an antiferromagnetic supercell of 48 atoms that repeats every 10.0 Å, and the atoms were relaxed in the fixed cell. Each of four unlike sites was calculated.", "An element's sites are numbered in the order in which the structure lists them.", "The values leave out spin–orbit coupling.", "The remaining notes are on the crystal's structure and ground state.", "r²SCAN puts the magnetic metals Cr, Fe and Co too low in energy beside many of their compounds, so one that has been made can seem unstable, most of all where that element is among its competing phases. r²SCAN puts grey tin, the reference for Sn, about 0.1 eV per atom too far below white tin, the metal (against the real difference in Mehl et al., arXiv:2010.07168). So a metal's formation energy can be about 0.1 eV too high for each Sn atom, as our fit to measured intermetallics also finds, with a wide scatter. That changes its energy above the hull only where elemental Sn is a competing phase.", "r²SCAN can give a metal moments that are too large, or that the real one lacks, and can choose the wrong order."], "caution": "The crystal's structure or ground state is in some doubt; see the notes after the results.", "structure": {"cell": {"a": 5.256, "c": 4.291}, "sites": [["Co", "3f", 0.5, 0, 0], ["Sn", "1a", 0, 0, 0], ["Sn", "2d", "1/3", "2/3", 0.5]], "relaxed_in": "r²SCAN", "starting_structure": "a calculated one from the Materials Project"}, "values": {"replaces": "Sn", "site": ["Sn", "2d", "1/3", "2/3", 0.5], "heat_of_solution_from_its_element_eV": -0.69, "chemical_potential_of_the_replaced_atom_for_that_heat_from_its_element_eV": 0.0, "heat_of_solution_at_saturation_eV": 0.38, "change_of_volume_Å3_per_solute_atom": -6.3}, "ground_state": {"method": "r²SCAN", "program": "dft", "energy_above_hull_meV_per_atom": 52, "magnetic_order": "antiferromagnetic"}, "notes_on_the_results": {"notes": ["Its heat of solution on Sn2 is −0.69 eV, counted from fcc Al (space group Fm-3m), so dissolving it gives off heat. By these energies the host lies above a mixture of other phases, and so can't grow in equilibrium. The conditions that those would set stand in for its growth, with a chemical potential, counted from the element at 0 K, of 0.00 eV for Sn. The heat would be −0.36 eV on Sn1, 0.33 eV on Co and 0.58 eV on Co. At saturation the heat on Sn2 is 0.38 eV, with chemical potentials, counted from the elements at 0 K, of −1.07 eV for Al and 0.00 eV for Sn, in equilibrium with elemental Co, elemental Sn and solid CoAl from the Materials Project. The higher the heat at saturation, the less dissolves. The host lies 52 meV per atom above its competing phases of other formulas, and is taken as level with them for the chemical potentials, which is a convention: setting them by the host and some of those phases could move a heat by many times that much.", "With the Al on Sn2, relaxing moves the nearest atoms: 6 Co by 0.05 Å inwards; 3 Sn by 0.08 Å inwards. The Al stays on the site, and as nearest neighbours has 6 Co at 2.58 Å and 3 Sn at 2.94 to 2.97 Å. By the cell's stress and the host's bulk modulus, each atom of Al would shrink the crystal by 6.3 Å³, or 37% of a mean atom's volume. For the fixed cell's strain, 0.01 eV has been taken off its energy there. The Al has next to no moment.", "On Sn1 the Al would change the volume by −5.5 Å³, and has 6 Co at 2.52 to 2.60 Å. On Co it would change the volume by +3.2 Å³, and has 4 Co at 2.45 to 2.56 Å and 6 Sn at 2.72 to 2.78 Å. On Co it would change the volume by +3.8 Å³, and has 4 Co at 2.51 Å and 6 Sn at 2.70 to 2.74 Å.", "No site between the atoms was calculated. Each cell was relaxed again after the Al had been pushed 0.3 Å off its place, so that no symmetry could hold it. That gained no more than 0.02 eV. A lower form may still have been missed. Zero-point motion and the entropy of vibrations are left out.", "The remaining notes are on the crystal's structure and ground state.", "A non-collinear magnetic order, of which none was calculated, is likely to be lower.", "In its magnetic order, a distortion strains the crystal by up to 1.7% and shifts atoms by up to 0.02 Å, which is averaged out in the structure that is given."]}, "run_times": {"this_property": ["Choice of a supercell: 4 s on 16 vCPUs (Intel Xeon).", "r²SCAN single point (12 atoms, 864 k-points, spin-polarised): 44 s on 16 vCPUs (AMD EPYC).", "r²SCAN single point, 6 runs (spin-polarised): from 31 s (12 atoms, 864 k-points) to 8.2 min (48 atoms, 6×6×6 k-mesh) on 16 vCPUs (AMD EPYC), summing to 23 min.", "r²SCAN relaxation in a fixed cell, 12 runs (48 atoms, 3×3×3 k-mesh, spin-polarised): from 57 s to 4.1 min (both of those: 5 steps) on 16 vCPUs (AMD EPYC), summing to 29 min.", "Together these used 14 vCPU-hours.", "Its runs, timed or not, include those on the perfect crystal, but not any shared ones behind its elements' energies and its competing phases."]}}